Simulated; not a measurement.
{"formula": "SrCaMgSbAs", "space_group": "Cmc2_1", "property": "point defect", "of": {"defect": "Sr vacancy"}, "method": {"name": "HSE06 supercell at one k-point, with the atoms held where r²SCAN+rVV10 left them after a search in PBEsol, and corrected for its size", "program": "VASP 6.6.1, with our DFT code for the band gap and the permittivities, and pydefect 0.10.1 for the correction"}, "notes": ["Charges from +2 to −2 were calculated, in a supercell of 50 atoms whose images lie 11.7 Å apart. There, at one mean-value k-point, away from Γ, VASP relaxed 24 defect structures with PBEsol, and then, with r²SCAN+rVV10, the best at each charge that the defect held. A relaxation stops, often at its first step in the second functional, once it is predicted to gain under 4 meV more in the first or 8 meV in the second, and that gain is counted. One that runs out of steps may have up to 50 meV left. The size correction (after Kumagai and Oba) uses a static permittivity of 13.5 to 15.1 by axis.", "A shallow level's depth isn't the hybrid's own, since the model takes its mass and permittivity from the study in r²SCAN.", "The remaining notes are on the crystal's structure and ground state.", "The gap in r²SCAN+rVV10 is typically 20 to 30% too narrow, by our tests.", "With spin–orbit coupling a gap in r²SCAN+rVV10 is usually too narrow, so it needn't be nearer the real one than the gap without."], "caution": "Some of these results are doubtful; see the notes after them.", "structure": {"cell": {"a": 4.494, "b": 17.094, "c": 7.605}, "sites": [["Sr", "4a", 0, 0.2106, 0], ["Ca", "4a", 0, 0.0344, 0.3557], ["Mg", "4a", 0, 0.4036, 0.1879], ["Sb", "4a", 0, 0.4348, 0.5639], ["As", "4a", 0, 0.1676, 0.5975]], "relaxed_in": "r²SCAN+rVV10", "starting_structure": "a calculated one from the Open Quantum Materials Database"}, "values": {"host_band_gap_eV": 1.56, "stable_charges": [2, -1, -2], "further_charges_may_be_stable": true, "transition_levels": [{"charges": "+2/-1", "above_valence_band_eV": 0.15, "below_conduction_band_eV": 1.41}, {"charges": "-1/-2", "above_valence_band_eV": 0.21, "below_conduction_band_eV": 1.35, "kind": "shallow acceptor"}]}, "ground_state": {"method": "r²SCAN+rVV10", "program": "our DFT code", "energy_above_hull_meV_per_atom": 0, "magnetic_order": "none"}, "notes_on_the_results": {"notes": ["VASP then ran HSE06 on five of the defect's structures and on the perfect cell, with the atoms held. Those are the states that were stable in r²SCAN or might become so, and the hybrid hasn't tested any other charge. The valence-band top is the perfect cell's highest level, moved by r²SCAN's step from its k-point to the true top, and the gap of 1.6 eV is HSE06's by our DFT code. These values leave out spin–orbit coupling, which narrows the ground state's gap by 0.14 eV.", "As the Fermi level rises through the gap, the defect's charge goes from +2 to −1, then −2. (+2/−1) lies 0.15 eV above the valence-band top and 1.41 eV below the conduction-band bottom. It takes more than one electron at once (negative U), and there the charge +1 lies 0.63 eV higher and 0 lies 0.03 eV higher. (−1/−2) is shallow: no deeper state of its hole was found, and a hydrogen-like model with a calculated band mass of 0.78 free-electron masses binds it by roughly 0.21 eV.", "Counting from the valence-band top, the study from r²SCAN+rVV10's energies, in the same gap, has (+2/−1) at 0.11 eV; (−1/−2) shallow, about 0.21 eV from the valence-band top by a hydrogen-like model.", "At a charge of −2, its 3 nearest As (at first 3.15 Å away) move by 0.1 to 0.4 Å outwards, its 2 nearest Sb (at first 3.39 Å away) move by under 0.05 Å on average, and its 3 nearest Mg (at first 3.59 to 3.81 Å away) move about 0.1 Å inwards. At a charge of +2, one Sb atom nearby moves 2.6 Å, into the empty site, and then has 1 As at 2.75 Å, 1 Sb at 3.04 Å and 1 Mg at 3.16 Å.", "In HSE06 some of the charge is in a band at a charge of −1, so that state is left out.", "At a charge of 0 or above, the vacancy's holes can bond the anions around it in many ways. So further starting structures brought those anions together, or moved one towards the empty site. The most promising new structures, if any, were also relaxed in r²SCAN+rVV10, and count where it finds them clearly lower. A still lower one isn't ruled out. That near the valence-band top, and at so high a charge, (+2/−1) may not lie in the gap at all, given the error of the correction for the cell's size.", "These further numbers aren't settled. A state at a charge of −1 isn't counted, since some of the charge is in a band. If it is counted, then by HSE06's own states, at +2, +1, 0, −1 and −2, (+2/−1) lies 0.10 eV above the valence-band top, and (−1/−2) lies 0.37 eV above the valence-band top. The energy of so spread a hole depends on the cell. At its one k-point, the perfect crystal's highest filled level lies 0.11 eV below the valence-band top, and the hole gains up to 0.09 eV by exchange with itself.", "At a charge of +2 it has in effect become Sb on Sr's site beside a vacancy of Sb. No barrier to that change was calculated, so a plain vacancy may persist, with other levels. Only the nearest neighbours are listed, so longer bonds may be left out."], "on_the_method": {"known_error": "This sort of defect wasn't checked systematically, but donors' levels deeper than 0.1 eV were 0.3 eV from measured ones on average, and anion vacancies' 0.5 eV."}}, "run_times": {"this_property": ["Our DFT code, r²SCAN single point, 2 runs (10 atoms): 16 s (45 k-points) and 40 s (160 k-points) on 4 vCPUs (Intel Xeon).", "Our DFT code, r²SCAN single point with band energies, 2 runs (10 atoms, 45 k-points): 20 s (bands at 8 k-points) and 54 s (bands at 62 k-points) on 4 vCPUs (Intel Xeon).", "Our DFT code, HSE06 single point with band energies (10 atoms, 48 k-points, bands at 1 k-point): 2.4 min on 16 vCPUs (Intel Xeon).", "Our DFT code, r²SCAN single point with band energies (10 atoms, 80 k-points, bands at 4 k-points): 21 s on 4 vCPUs (Intel Xeon).", "Our DFT code, r²SCAN DFPT Γ-point phonons, permittivity and Born charges with their ground state (10 atoms, 80 k-points, further k-points of its own for the field's response): 56 s on 16 vCPUs (AMD EPYC).", "pydefect, finite-size charge corrections, 23 runs: 2 to 4 s each on 4 vCPUs, summing to 61 s.", "Its runs, timed or not, include those on the perfect crystal, and the semilocal search for the defect's structures."]}}